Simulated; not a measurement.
{"formula": "HfV4Mn5", "space_group": "P4/mmm", "property": "magnetocrystalline anisotropy and orbital moments", "method": {"name": "r²SCAN with spin–orbit coupling, in the projected form, by second variation, summed by tetrahedra", "program": "dft", "known_error": "On 20 ferromagnetic metals in our tests, given their measured structures and orders, it had the measured easy direction for 16 and the anisotropy constant within a factor of two for 10, but another order can reverse its sign. r²SCAN has no unique form for spins that can tilt. On 60 random magnets with small cells, in the DFT code but with smearing, older PAW data and coarser k-meshes, the spin–orbit part in its multicollinear form, which we trust less, differed from the projected form's by a median of 21%, and had the other sign for 6. In the projected form, second variation came within 10% of self-consistent runs for 56 of the 58 of those that had both."}, "notes": ["The anisotropy field is 2K/M, the magnetic hardness is √(K/μ₀M²), and the bound on the energy product is for a coercivity as large as that field.", "With so heavy an element, second variation can be a third off a self-consistent result.", "The anisotropy is for 0 K, and includes the dipolar energy. We haven't tested the orbital moments against measurements.", "The remaining notes are on the crystal's structure and ground state.", "r²SCAN can give a metal moments that are too large, or that the real one lacks, and can choose the wrong order.", "r²SCAN's large moments on V or Mn made several metals' volumes over 5% too large in our tests."], "structure": {"cell": {"a": 3.015, "c": 15.697}, "sites": [["Hf", "1a", 0, 0, 0], ["V", "2g", 0, 0, 0.2135], ["V", "2g", 0, 0, 0.4049], ["Mn", "1d", 0.5, 0.5, 0.5], ["Mn", "2h", 0.5, 0.5, 0.1248], ["Mn", "2h", 0.5, 0.5, 0.3111]], "relaxed_in": "r²SCAN", "starting_structure": "a calculated one from the Alexandria database"}, "values": {"anisotropy_constant_MJ_per_m3": 6.14, "anisotropy_energy_meV_per_magnetic_atom": 0.61, "easy_axis": "c", "direction_is_clear_of_the_k_point_error": true, "anisotropy_field_T": 51, "magnetic_hardness_parameter": 9.18, "bound_on_the_energy_product_kJ_per_m3": 18, "spin_magnetisation_T": 0.3, "orbital_moments_μB": {"spins along c": {"Hf": -0.108, "V1": -0.023, "V2": -0.025, "Mn1": 0.009, "Mn2": -0.023, "Mn3": 0.009}, "spins along a": {"Hf": -0.052, "V1": -0.026, "V2": -0.026, "Mn1": 0.008, "Mn2": 0.0, "Mn3": 0.009}}}, "ground_state": {"method": "r²SCAN", "program": "dft", "energy_above_hull_meV_per_atom": 28, "magnetic_order": "ferrimagnetic"}, "notes_on_the_results": {"notes": ["In the calculated order, spins are opposed in all of the Mn2–V1 pairs at 2.55 Å and in all of the Mn3–V2 pairs at 2.59 Å. An element's sites are numbered as they come in the structure. The real crystal's pattern can be another.", "Spin–orbit coupling is added to the collinear state by second variation. In r²SCAN the spin moments within atomic spheres are Hf −0.56, V1 −2.03, V2 −2.07, Mn1 2.83, Mn2 3.03, Mn3 2.89 μB. The magnetic atoms are taken to be those of V1, V2, Mn1, Mn2 and Mn3.", "The easy axis is c. Spins at right angles to it, along a, cost 0.61 meV per magnetic atom more, so K = 6.14 MJ/m³, to within about 0.24 from the k-points and how they are summed.", "In meV per magnetic atom, the energy along a less that along c is made of +0.60 from spin–orbit coupling in second variation with smearing, +0.01 from removing the smearing and +0.00 from the dipolar fields between the atoms (without a sample's shape). Half the change in each element's spin–orbit energy is Hf +0.58, V +0.01, Mn −0.02. That splits what two elements cause together equally between them, and would add up to the first part if second order were exact.", "Orbital moments are means over a site's atoms, projected on orthogonalised (Löwdin) atomic orbitals, in second variation, and positive where parallel to the atom's spin.", "The dipolar part is summed over the spin density of the run without spin–orbit coupling. It leaves out each atom's field on itself, taking an atom to be all the points that lie nearest to it.", "In its projected form, r²SCAN sees the spin density only along the direction that is being tested, so a tilt of the spins away from that direction has no exchange field.", "The finest k-mesh has 2,304 points. The directions' energies are summed on it by tetrahedra, which have no smearing but converge more slowly with the k-mesh. The density, the spin and orbital moments and the elements' shares have a Gaussian smearing of 0.1 eV. The PAW data and the cutoff, of 528 eV, are the defaults of the DFT code."]}, "run_times": {"this_property": ["r²SCAN single point (10 atoms, 288 k-points, spin-polarised): 23 s on 4 vCPUs (Intel Xeon).", "NumPy and SciPy, dipolar sum over the spin density: 5 s on 4 vCPUs (Intel Xeon).", "r²SCAN single point with force-theorem magnetic anisotropy, continued from the converged state (10 atoms, 288 k-points, 2,304-point k-mesh for the non-self-consistent bands, spin-polarised): 3.6 min on 4 vCPUs (Intel Xeon).", "Together these used 16 vCPU-minutes."]}}